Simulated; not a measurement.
{"formula": "Mg4Co7P6", "space_group": "Im-3m", "property": "Bader charges", "method": {"name": "r²SCAN, with Bader's analysis of the density", "program": "our DFT code", "known_error": "In our tests on over 100 crystals, our DFT code's and VASP's mean charges of an element differed by 0.01 e in the median, and by about 0.3 e at most, in perchlorates, where our DFT code's match a calculation with all the electrons."}, "notes": ["Sites are numbered by element in the order of the structure's list, and are given only where an element's atoms differ by 0.05 e or more.", "A Bader charge is not an oxidation state: in a salt it's usually smaller, and in an alloy it also counts how the atoms share the space.", "Our own script averages the atoms' charges, and gives any maximum of the density on a bond between two like atoms of a non-metal or metalloid to those atoms.", "Electrons between the atoms, as in an electride, count as an atom's unless the density has a maximum there.", "The remaining notes are on the crystal's structure and ground state.", "r²SCAN puts the magnetic metals Cr, Fe and Co too low in energy beside many of their compounds, so one that has been made can seem unstable, most of all where that element is among its competing phases."], "structure": {"cell": {"a": 7.424}, "sites": [["Mg", "8c", 0.25, 0.25, 0.25], ["Co", "2a", 0, 0, 0], ["Co", "12d", 0.25, 0, 0.5], ["P", "12e", 0.3232, 0, 0]], "relaxed_in": "r²SCAN", "starting_structure": "a guess, made by putting other elements into another crystal's structure, and relaxing or resizing it with learned potentials"}, "values": {"mean_charges_e": {"Mg": 1.65, "Co": -0.18, "P": -0.9}, "charges_of_unlike_sites_e": {"Co1": 0.26, "Co2": -0.25}, "mean_basin_volumes_Å3": {"Mg": 4.9, "Co": 12.0, "P": 16.8}}, "ground_state": {"method": "r²SCAN", "program": "our DFT code", "energy_above_hull_meV_per_atom": 69, "magnetic_order": "none"}, "run_times": {"this_property": ["Our DFT code, r²SCAN single point with Bader charges (17 atoms, 8×8×8 k-mesh): 32 s on 4 vCPUs (AMD EPYC)."]}}